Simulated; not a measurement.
{"formula": "Ag2Zn9Al", "space_group": "P4/mmm", "property": "optical response and colour of a metal", "method": {"name": "r²SCAN", "program": "dft", "known_error": "In our tests on 21 metals, its reflectance near 633 nm missed the measured one by 4 percentage points in the median, but by 19 to 28 in copper, TiN and AuAl₂, and in an earlier test by 38 in VN."}, "notes": ["The spectrum is that of independent particles, without local fields or spin–orbit coupling. The free electrons' damping isn't calculated, but taken as 0.1 eV. The transitions between bands are smeared by 0.1 eV, and their lifetimes, which would smooth peaks and dips, are left out.", "A reflectance is a flat surface's at normal incidence, and the colour is that of its mirror reflection in daylight. They and ε are means over polarisations. The film is free-standing and has that mean ε, and the sunlight is AM1.5G. The sphere is far smaller than the wavelength, and a value for a range is a mean over photon energy. The dip is the lowest clear local minimum from 390 to 750 nm, and its place is only rough.", "The lowest plasmon is taken as the first energy at which ε₁ rises through zero with an ε₂ under 2, or under 5 if that zero is sharp. The strongest peak of energy loss can lie far higher. Over 8 eV ε₁ often grazes zero, so the plasmon can be many eV wide, and another zero could have counted. Its energy hasn't been tested against measurement."], "values": {"unscreened_plasma_energy_of_free_electrons_eV": 8.46, "least_unscreened_plasma_energy_over_polarisations_eV": 7.21, "polarisation_of_plasmon_and_onset": "across c", "lowest_plasmon_eV": 11.68, "interband_onset_eV": null, "reflectance_percent": {"450 nm": 76, "550 nm": 85, "633 nm": 89, "650 nm": 90}, "permittivity_at_633_nm": {"ε1": -32, "ε2": 12}, "dip_in_reflectance": {"wavelength_nm": 470, "reflectance_percent": 75}, "interband_ε2": {"0.5 eV": 155, "0.75 eV": 116, "1 eV": 60, "1.25 eV": 32, "1.5 eV": 20, "2 eV": 10, "3 eV": 9.1, "5 eV": 2.1}, "plasmonic_quality_−ε1/ε2_at_633_nm": 2.8, "colour_CIELAB": {"L*": 94, "a*": 2, "b*": 6, "C*": 7}, "sunlight_absorbed_by_an_opaque_piece_percent": 13, "daylight_through_a_10_nm_film_percent": 22, "width_of_hyperbolic_range_eV": 0.0, "absorption_of_a_small_sphere_in_water_um2_per_um3": {"400 to 700 nm": 8.2, "700 to 1350 nm": 0.9}, "mean_interband_ε2_from_800_to_2500_nm": 71}, "structure": {"cell": {"a": 3.873, "c": 11.88}, "sites": [["Ag", "2g", 0, 0, 0.3311], ["Zn", "1c", 0.5, 0.5, 0], ["Zn", "2e", 0, 0.5, 0.5], ["Zn", "2h", 0.5, 0.5, 0.3354], ["Zn", "4i", 0, 0.5, 0.1631], ["Al", "1a", 0, 0, 0]], "relaxed_in": "r²SCAN", "starting_structure": "a calculated one from the Alexandria database"}, "ground_state": {"method": "r²SCAN", "program": "dft", "energy_above_hull_meV_per_atom": 53, "magnetic_order": "none"}, "notes_on_the_results": {"notes": ["The free electrons' plasma energy is 8.46 eV (9.0 across c and 7.2 along c). The plasmon is given for light polarised across c, where the crystal conducts best. With the transitions between bands, the lowest plasmon lies at 11.68 eV, where that polarisation's ε₁ rises through zero and ε₂, with the free electrons' part, is 1.1.", "Up to 8 eV, the mean ε₂ of the transitions between bands has a local peak of 12 at 2.7 eV. For light polarised across c, the ε₂ of the transitions between bands is already over 1 at 0.3 eV, the lowest energy that is looked at, so no onset is given. A clear window, in which it stays under 1 just above the plasmon, is looked for only where the plasmon lies under 5 eV.", "At 633 nm, depending on the polarisation, it reflects 91% across c and 87% along c, a contrast of 4 points.", "The absorption of a small sphere of it in water has no strong, clear peak between 0.5 and 5 eV, but rises to 148 μm² per μm³ by 5 eV. The sphere's plasmon needs ε₁ near −3.5 and a small ε₂."]}, "run_times": {"this_property": ["r²SCAN single point with independent-particle optics (12 atoms, 324 k-points, 162-point k-mesh for the optics, 134 bands, k·p interpolation between the k-points): 92 s on 4 vCPUs (AMD EPYC)."]}}